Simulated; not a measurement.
{"formula": "C6H8N2O4", "space_group": "P2_1/c", "property": "band gap under pressure", "method": {"name": "r²SCAN+rVV10, from cells of slightly less and more volume with the shape and atoms relaxed, at 0 K", "program": "dft", "known_error": "In our tests of r²SCAN on nine mostly stiff crystals without moments, the gap's dE/d ln V was on average 1.0 eV from the measured one and its dE/dP 7 meV per GPa, though a soft crystal's error per GPa can be many times that."}, "notes": ["Its molecules, chains or layers are only weakly bound to one another, so the modulus, and any slope per GPa, is rough.", "The remaining notes are on the crystal's structure and ground state.", "In a crystal of molecules, the gap in r²SCAN+rVV10 was typically 35 to 45% narrower than by G₀W₀ in our tests."], "caution": "Some of these results are doubtful; see the notes after them.", "values": {"gap_slope_with_pressure_meV_per_GPa": null, "gap_slope_with_log_volume_eV": null, "least_direct_gap_slope_with_log_volume_eV": null, "hydrostatic_bulk_modulus_GPa": 12.5}, "structure": {"cell": {"a": 5.256, "b": 5.929, "c": 12.321, "beta": 104.42}, "sites": [["C", "4e", 0.022, 0.018, 0.0588], ["C", "4e", 0.2049, 0.1624, 0.1166], ["C", "4e", 0.3896, 0.1932, 0.5759], ["H", "4e", 0.0933, 0.0748, 0.8946], ["H", "4e", 0.3582, 0.0163, 0.5939], ["H", "4e", 0.3643, 0.2137, 0.4861], ["H", "4e", 0.4078, 0.7333, 0.8805], ["O", "4e", 0.0736, 0.0762, 0.2795], ["O", "4e", 0.4079, 0.2041, 0.7918], ["N", "4e", 0.2288, 0.1775, 0.2372]], "relaxed_in": "r²SCAN+rVV10", "starting_structure": "a measured one from the Crystallography Open Database"}, "ground_state": {"method": "r²SCAN+rVV10", "program": "dft", "energy_above_hull_meV_per_atom": 540, "band_gap_eV": 2.07, "magnetic_order": "none"}, "notes_on_the_results": {"notes": ["With 2% less and more volume (steps of 0.02 in ln V), and the shape and atoms relaxed, the pressure changes by +0.25 and −0.25 GPa, which is a bulk modulus of 12.5 GPa. Each 1% of volume changes a by 1.39%, b by −0.48% and c by 0.13%, and the angles too.", "The r²SCAN+rVV10 gap changes by −10 meV when squeezed and by +31 meV when stretched. Those make no single slope. The squeezed side alone gives a dE/d ln V of 0.52 eV and the stretched side 1.53, and neither counts as a result.", "The least direct gap changes by −28 meV when squeezed and by +37 meV when stretched. Those make no single slope. The squeezed side alone gives a dE/d ln V of 1.38 eV and the stretched side 1.84, and neither counts as a result.", "Its elastic constants didn't settle whether the structure is mechanically stable, and these results are for it with its symmetry kept.", "The remaining notes are on the crystal's structure and ground state.", "Its volume ends 8% smaller than in the measured structure from which it began. The calculation leaves out thermal and zero-point expansion.", "Another structure of this formula, a measured one (COD 7103920) in space group P2_1/c too, made of separate CH₂O₂ and C₄H₄N₂ groups, lies 298 meV per atom below the crystal."]}, "run_times": {"this_property": ["r²SCAN+rVV10 relaxation in a fixed cell, 9 runs (40 atoms, 112 k-points): from 7 s (1 step) to 49 s (11 steps) on 16 vCPUs, summing to 4.7 min.", "r²SCAN+rVV10 single point with band energies, 3 runs (40 atoms, 30 k-points): from 5 s (bands at 43 k-points) to 14 s (bands at 33 k-points) on 16 vCPUs, summing to 28 s.", "Together these used 83 vCPU-minutes."]}}